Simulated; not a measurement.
{"film": "amorphous In–Zn oxide (In:Zn = 2:1)", "defect": "an oxygen vacancy", "method": "Plane-wave PAW DFT in VASP 6.6.1, with the potentials In_d, Ga_d_GW, Zn, O and H, at 450 eV, in a periodic amorphous cell of about 72 metal atoms, made self-consistent at the one k-point (¼, ¼, ¼). Each run begins with a rough one in PBEsol, which in a charged cell gives a BRMIX warning, as it starts from neutral atoms. Every run is a single point at a structure that r²SCAN relaxed in our DFT code, in a cell that a learned potential had quenched. A defect's structure is a minimum from a search about one site. It needn't be the lowest there, nor its charge the stable one. The cell has one defect for about 100 O, and a uniform background cancels any charge. Its O are matched to the perfect film's by the least movement, which also names any vacant site, and a distance from the defect is from the nearest of that site and its H. The O K edge is the absorption of X-rays by one O's 1s electron, in the dipole approximation, as the mean of three polarisations. The cell is made self-consistent, without spin, with a whole 1s electron or half of one taken from that O and from the cell, in the meta-GGA r²SCAN or LAK. With that density held, the empty levels are found at four special k-points. A line's energy is its level, plus the cost in total energy of the whole hole in the same functional, plus one constant for each method, which puts crystalline ZnO's highest peak at 537.6 eV, the median of seven published spectra, which span 1.1 eV. Lines are Gaussians, 1 eV wide at half height, and there are no vibrations or excitations of a second electron. Everything is for 528 to 548 eV. The edge is where the cross-section first reaches 0.25 Mb, the mean energy is weighted by it, and a peak is a maximum that stands out by 3% of the highest. An initial-state shift is the depth of r²SCAN's 1s level with no hole, less the mean in the perfect cell. For that, the levels of the half of the atoms that lie furthest from the defect are aligned with the perfect cell's. The O is the hydroxyl's, or at a vacancy the one within 4 Å whose level the vacancy changes most, up or down. It's compared with the O at the same site of the perfect film. A film's spectrum would be the mean over all its O. In, Ga and Zn count as bonded to O within 2.65, 2.35 and 2.5 Å, and to H within 2.45, 2.2 and 2.25, and H to O within 1.3.", "film's_making": "The film is modelled by 8 cubic, periodic and stoichiometric cells of 168 atoms, with no surface and no hydrogen of their own. A learned potential cooled each from a melt, at 30 K/ps from 1,900 to 700 K, at no pressure. Most compositions were cooled more slowly, but those like this one then tend to crystallise. r²SCAN relaxed the cells to zero pressure, though a cube keeps a shear stress of about 1 GPa, and aged them: it put a vacancy (neutral, and +2) or a proton at each O, or a hydride beside each metal atom, relaxed, undid that and relaxed again, and kept any form that was over 0.04 eV lower with no O–O or metal–metal bond. A wider search can still find lower ones. A sputtered or ALD film isn't made so, and its structure may differ.", "known_errors": "At three sites in r²SCAN with a whole hole, a 3×3×3 mesh in place of the four k-points changed the cross-section by 1% on average, and moved the edge and peaks by at most 0.1 eV, though a faint peak can come or go. No larger cell was tried, and no second code has repeated a spectrum.", "lab_check": "Six measured peaks of crystalline β-Ga₂O₃, In₂O₃ and Mg(OH)₂ were compared with our nearest ones. On the scale that we had fixed beforehand, from the highest peaks of ZnO and MgO, r²SCAN's with a whole hole were 1.0 eV off on average, or 30% of the peaks' spacing, which misses our bar of 15%. That matched different peaks of MgO, so after seeing the spectra we set the scale here on ZnO alone. On it the miss is 0.5 eV (15%) with a whole hole in either functional, which is no fresh test. Half a hole does as well on the oxides, but gives no separate first peak in the hydroxide. The heights weren't checked, and we found no measured spectrum of a film like these or of a defect.", "series": "O K edges: oxygen vacancies in amorphous In–Zn oxide (In:Zn = 2:1)", "cell": {"name": "cell 3, site 109", "atoms_with_no_defect": "In48 Zn24 O96", "side_Å": 13.03, "film's_density_g/cm³": 6.48}, "charge": "0", "metals_about_the_vacant_site_in_the_perfect_film": "In4", "atoms_within_4_Å_of_the_defect_or_described_below,_by_their_numbers_in_this_cell,_xyz_in_Å": "the vacant site: 0.00 0.00 0.00; In 24: -1.60 -0.23 -0.41; In 38: 1.21 -1.71 -1.15; O 131: -0.61 -1.15 -2.02; In 42: 1.14 0.17 2.17; O 106: 1.83 1.66 0.89; O 151: 2.00 -1.53 0.86; In 25: 1.70 1.94 -1.11; O 140: 2.56 -0.07 -1.51; O 102: -2.37 1.40 -1.63; O 73: 0.16 -1.57 2.84; O 159: 0.53 1.31 -2.93; O 162: -2.64 -2.13 -0.50; O 79: 0.37 -3.52 -0.17; O 95: -0.01 1.65 3.17; Zn 67: -1.75 3.12 -0.84; In 4: 0.97 -3.12 1.76; O 123: 0.24 3.51 -1.27; O 135: -2.41 2.76 1.17; Zn 65: -1.43 1.26 -3.34; In 8: -3.34 0.91 1.74", "about_this_form": ["In r²SCAN this form's highest filled level lies 0.3 to 0.7 eV under the conduction edge. ", "The film doesn't go back once this defect is undone, so its changes include a lasting rearrangement."], "O": "atom 131", "is": "the most changed O within 4 Å", "neighbours_(and_how_many_O_each_metal_has)": "In at 2.10 Å (5 O), In at 2.11 Å (3 O), In at 2.29 Å (6 O)", "from_the_defect_Å": 2.41, "in_the_perfect_film": "In at 2.13 Å (5 O), In at 2.16 Å (6 O), In at 2.18 Å (6 O)", "moved_from_there_Å": 0.46, "initial-state_shift_in_r²SCAN_eV": -0.17, "of_which_the_change_from_the_perfect_film_eV": 0.66, "absorption_in_the_perfect_film": {"cross-section_in_Mb_at_every_0.5_eV_from_528_eV": {"r²SCAN, whole hole": "0.00 0.00 0.01 0.02 0.04 0.10 0.21 0.41 0.75 1.02 0.97 0.72 0.53 0.47 0.52 0.64 0.77 0.83 0.76 0.72 0.76 0.73 0.64 0.57 0.51 0.44 0.38 0.34 0.31 0.29 0.30 0.31 0.31 0.32 0.32 0.30 0.27 0.27 0.29 0.34 0.38", "r²SCAN, half a hole": "0.00 0.01 0.02 0.05 0.09 0.15 0.26 0.46 0.76 1.02 1.05 0.82 0.61 0.56 0.63 0.75 0.88 0.90 0.85 0.91 0.99 0.93 0.82 0.77 0.69 0.57 0.49 0.42 0.37 0.36 0.37 0.36 0.36 0.38 0.36 0.32 0.30 0.30 0.34 0.39 0.41", "LAK, whole hole": "0.00 0.00 0.01 0.02 0.05 0.10 0.21 0.40 0.72 0.97 0.94 0.72 0.54 0.47 0.52 0.64 0.76 0.82 0.72 0.69 0.73 0.71 0.63 0.56 0.49 0.42 0.37 0.33 0.31 0.30 0.30 0.31 0.31 0.32 0.32 0.29 0.26 0.26 0.29 0.33 0.38"}, "peaks_in_eV_(and_Mb)": {"r²SCAN, whole hole": "532.6 (1.04), 536.5 (0.83), 538.1 (0.76), 544.9 (0.32)", "r²SCAN, half a hole": "532.8 (1.07), 536.3 (0.91), 538.1 (0.99)", "LAK, whole hole": "532.7 (0.99), 536.4 (0.82), 538.1 (0.73)"}, "edge_eV": {"r²SCAN, whole hole": 531.13, "r²SCAN, half a hole": 530.97, "LAK, whole hole": 531.14}, "mean_energy_eV": {"r²SCAN, whole hole": 537.91, "r²SCAN, half a hole": 537.98, "LAK, whole hole": 537.93}}, "absorption_with_the_defect": {"cross-section_in_Mb_at_every_0.5_eV_from_528_eV": {"r²SCAN, whole hole": "0.00 0.00 0.01 0.08 0.25 0.34 0.30 0.37 0.63 0.81 0.71 0.55 0.48 0.53 0.66 0.78 0.75 0.71 0.73 0.69 0.65 0.61 0.58 0.53 0.44 0.39 0.39 0.38 0.34 0.32 0.35 0.36 0.31 0.26 0.27 0.27 0.27 0.28 0.33 0.36 0.41", "r²SCAN, half a hole": "0.00 0.01 0.06 0.21 0.39 0.39 0.35 0.51 0.75 0.83 0.76 0.64 0.60 0.66 0.78 0.86 0.84 0.83 0.84 0.85 0.83 0.82 0.78 0.63 0.54 0.52 0.50 0.44 0.39 0.40 0.43 0.38 0.31 0.31 0.30 0.29 0.30 0.33 0.36 0.40 0.47", "LAK, whole hole": "0.00 0.00 0.02 0.11 0.27 0.31 0.27 0.37 0.64 0.79 0.69 0.54 0.49 0.53 0.65 0.77 0.73 0.69 0.71 0.66 0.63 0.59 0.55 0.51 0.43 0.38 0.38 0.36 0.33 0.32 0.35 0.36 0.30 0.25 0.26 0.27 0.26 0.29 0.33 0.37 0.42"}, "peaks_in_eV_(and_Mb)": {"r²SCAN, whole hole": "530.5 (0.34), 532.5 (0.81), 535.6 (0.79), 543.3 (0.36)", "r²SCAN, half a hole": "530.2 (0.42), 532.5 (0.83), 535.5 (0.86), 542.9 (0.43)", "LAK, whole hole": "530.3 (0.32), 532.5 (0.79), 535.6 (0.78), 543.3 (0.36)"}, "edge_eV": {"r²SCAN, whole hole": 530.0, "r²SCAN, half a hole": 529.6, "LAK, whole hole": 529.92}, "mean_energy_eV": {"r²SCAN, whole hole": 537.86, "r²SCAN, half a hole": 537.74, "LAK, whole hole": 537.87}}, "change_from_the_perfect_film_eV": {"edge": {"r²SCAN, whole hole": -1.13, "r²SCAN, half a hole": -1.37, "LAK, whole hole": -1.22}, "mean energy": {"r²SCAN, whole hole": -0.05, "r²SCAN, half a hole": -0.24, "LAK, whole hole": -0.06}}, "run_times": ["r²SCAN ground state, with core levels and field gradients, in VASP, 2 runs (167 to 168 atoms): 613 to 779 s each on 16 vCPUs (Intel Xeon).", "r²SCAN single point with a core hole, and its absorption at that density, in VASP, 2 runs (167 to 168 atoms): 1,329 to 1,521 s each on 16 vCPUs (AMD EPYC, Intel Xeon).", "r²SCAN single point with half a core hole, and its absorption at that density, in VASP, 2 runs (167 to 168 atoms): 1,921 to 2,349 s each on 16 vCPUs (AMD EPYC, Intel Xeon).", "LAK single point with a core hole, and its absorption at that density, in VASP, 2 runs (167 to 168 atoms): 1,503 to 2,059 s each on 16 vCPUs (AMD EPYC, Intel Xeon).", "LAK ground state, with core levels and field gradients, in VASP, 2 runs (167 to 168 atoms): 573 to 822 s each on 16 vCPUs (AMD EPYC, Intel Xeon)."]}